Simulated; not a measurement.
{"formula": "TiAuZn", "space_group": "P-6m2", "property": "Bader charges", "method": {"name": "r²SCAN, with Bader's analysis of the density", "program": "our DFT code", "known_error": "In our tests on over 100 crystals, our DFT code's and VASP's mean charges of an element differed by 0.01 e in the median, and by about 0.3 e at most, in perchlorates, where our DFT code's match a calculation with all the electrons."}, "notes": ["A Bader charge is not an oxidation state: in a salt it's usually smaller, and in an alloy it also counts how the atoms share the space.", "Our own script averages the atoms' charges, and gives any maximum of the density on a bond between two like atoms of a non-metal or metalloid to those atoms.", "Electrons between the atoms, as in an electride, count as an atom's unless the density has a maximum there.", "The values leave out spin–orbit coupling.", "The remaining notes are on the crystal's structure and ground state.", "A non-collinear magnetic order, of which none was calculated, may be lower.", "r²SCAN can give a metal moments that are too large, or that the real one lacks, and can choose the wrong order."], "caution": "The crystal's structure or ground state is in some doubt; see the notes after the results.", "structure": {"cell": {"a": 4.386, "c": 2.903}, "sites": [["Ti", "1a", 0, 0, 0], ["Au", "1d", "1/3", "2/3", 0.5], ["Zn", "1f", "2/3", "1/3", 0.5]], "relaxed_in": "r²SCAN", "starting_structure": "a calculated one from the Alexandria database"}, "values": {"mean_charges_e": {"Ti": 1.36, "Au": -1.29, "Zn": -0.07}, "mean_basin_volumes_Å3": {"Ti": 11.3, "Au": 22.5, "Zn": 14.6}}, "ground_state": {"method": "r²SCAN", "program": "our DFT code", "energy_above_hull_meV_per_atom": 50, "magnetic_order": "antiferromagnetic"}, "notes_on_the_results": {"notes": ["The remaining notes are on the crystal's structure and ground state.", "The crystal lies 50 meV per atom above another structure of this formula, one built by analogy with a form of CeAuZn, in space group P6_3/mmc."]}, "run_times": {"this_property": ["Our DFT code, r²SCAN single point with Bader charges (6 atoms, 910 k-points, spin-polarised): 2.7 min on 4 vCPUs (Intel Xeon)."]}}